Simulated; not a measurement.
{"formula": "GeO2", "space_group": "P3_121", "property": "point defect", "of": {"defect": "interstitial O"}, "method": {"name": "r²SCAN supercell at one k-point, searched from several starting structures in PBEsol, corrected for its size, and set against HSE06's band edges", "program": "VASP 6.6.1, with our DFT code for the band edges and the permittivity, and pydefect 0.10.1 for the correction", "known_error": "This sort of defect wasn't checked systematically, but donors' levels deeper than 0.1 eV were 0.4 eV from measured ones on average, and anion vacancies' 0.6 eV; formation energies were 0.5 eV off for Schottky and Frenkel pairs, nearly all in halides, and a like calculation of neutral oxygen vacancies was 0.8 eV off."}, "notes": ["Charges from +4 to −2 were calculated, in a supercell of 72 atoms whose images lie 10.0 Å apart. There, at one mean-value k-point, away from Γ, VASP relaxed 42 defect structures with PBEsol, and then, with r²SCAN, the best at each charge that the defect held. A relaxation stops, often at its first step in the second functional, once it is predicted to gain under 4 meV more in the first or 8 meV in the second, and that gain is counted. One that runs out of steps may have up to 50 meV left. The size correction (after Kumagai and Oba) uses a static permittivity of 5.9 to 6.0 by axis.", "Each charge's spin was chosen in PBEsol, at a k-point that splits degenerate levels, so a higher one may be the true one. Only the nearest neighbours are listed, so longer bonds may be left out.", "The remaining notes are on the crystal's structure and ground state.", "A real form can lie above another if it is made at high pressure or temperature. DFT can also misrank two forms, as r²SCAN puts rutile above anatase, and hcp Co above bcc.", "The gap in r²SCAN is typically 20 to 30% too narrow, by our tests."], "caution": "Some of these results are doubtful; see the notes after them.", "structure": {"cell": {"a": 4.988, "c": 5.676}, "sites": [["Ge", "3a", 0.4511, 0, "1/3"], ["O", "6c", 0.093, 0.6969, 0.4233]], "relaxed_in": "r²SCAN", "starting_structure": "a measured one from the Crystallography Open Database"}, "values": {"stable_charges": null, "transition_levels": null, "formation_energy_with_fermi_level_at_valence_band_top_eV": null, "formation_energy_with_fermi_level_in_mid_gap_eV": null}, "ground_state": {"method": "r²SCAN", "program": "our DFT code", "energy_above_hull_meV_per_atom": 58, "magnetic_order": "none"}, "notes_on_the_results": {"notes": ["The band edges are HSE06's, by our DFT code, 5.5 eV apart. Aligned by the mean electrostatic potential, HSE06's valence-band top lies 0.86 eV below r²SCAN's, and its conduction-band bottom 0.37 eV above r²SCAN's, whose gap is 4.23 eV with the supercell's settings. Unless it is said below, a deep level stays put while those edges move, so its depth changes by that edge's shift.", "The defect's levels aren't settled, since at a charge of +4 a run didn't finish or didn't settle.", "The study goes on without counting those runs of the defect, so none of the numbers below is settled. As the Fermi level rises through the gap, the defect's charge goes from +3 to +2, then 0, then −1, then −2. (+3/+2) lies 0.09 eV above the valence-band top and 5.37 eV below the conduction-band bottom. (+2/0) lies 1.81 eV above the valence-band top and 3.66 eV below the conduction-band bottom. It takes more than one electron at once, but there the charge +1 lies 0.00 eV higher, so near that a negative U isn't shown. (0/−1) lies 3.76 eV above the valence-band top and 1.71 eV below the conduction-band bottom. (−1/−2) lies 3.93 eV above the valence-band top and 1.53 eV below the conduction-band bottom.", "At a charge of −2, it has 2 Ge at 1.82 to 1.85 Å. At a charge of −1, with one unpaired electron and 63% of the atoms' spin on one O, it has 2 Ge at 1.88 to 2.03 Å and 1 O at 2.14 Å, and one O atom has moved 0.8 Å away from it. At a charge of 0, it has 1 O at 1.47 Å, and one O atom has moved 0.8 Å away from it. At a charge of +2, with two unpaired electrons and 97% of the atoms' spin on two O, it has 1 O at 1.23 Å, and 2 Ge atoms have moved 1.2 to 1.4 Å away from it. At a charge of +3, with one unpaired electron and 82% of the atoms' spin on two O, it has 1 O at 1.19 Å, and one Ge atom has moved 1.8 Å away from it.", "Formation energy, not settled: 3.07 eV with the Fermi level in mid-gap (−0.64 eV at the valence-band top and −0.17 eV at the conduction-band bottom), under the conditions of growth that favour the defect most, with a chemical potential, counted from the element at 0 K, of −1.10 eV for O, in equilibrium with O₂ gas at 1000 K and 1 bar. Under the conditions that favour it least, it costs 1.54 eV more. Where the energy is below zero, the defect would form until it had moved the Fermi level.", "At a charge of +2 the defect can capture an electron from the conduction-band bottom, which frees 3.65 eV. Its luminescence isn't settled, since its levels aren't, so these numbers are only for information. The atoms then move, by 11.0 amu^½ Å in mass-weighted distance, and give 2.70 eV to phonons, so the emission peaks at 0.95 eV. Of that relaxation, 0.21 eV is the correction for the cell's size, mostly for the ions' polarisation beyond it. The motion and its forces are only those within the cell. By the forces that set off that motion, the phonons' mean energy is 20 meV, and so the Huang–Rhys factor is 138. That makes the band 0.54 eV wide at half its height in the cold, and 0.90 eV at 300 K. The two states' parabolas cross 0.08 eV up, which is the classical barrier to capture without light. Any error in HSE06's gap passes into these energies. This capture is at the level (+2/+1), 1.81 eV above the valence-band top and 3.65 eV below the conduction-band bottom. That isn't among the levels above, since the state at a charge of +1 misses being stable by 0.00 eV where it comes nearest. In that state, with one unpaired electron and 90% of the atoms' spin on two O, it has 1 O at 1.34 Å, and one Ge atom has moved 1.0 Å away from it.", "At a charge of +4 at least one starting structure didn't settle, or rearranged the whole cell, and is left out. That near the valence-band top, and at so high a charge, (+3/+2) may not lie in the gap at all, given the error of the correction for the cell's size.", "The remaining notes are on the crystal's structure and ground state.", "The crystal lies 58 meV per atom above another structure of this formula, one from the Materials Project in space group P4_2/mnm."]}, "run_times": {"this_property": ["Our DFT code, r²SCAN single point (9 atoms, 100 k-points): 4 s on 4 vCPUs (AMD EPYC).", "Our DFT code, HSE06 single point with band energies (9 atoms, 4×4×4 k-mesh, bands at 3 k-points): 20 s on 16 vCPUs (AMD EPYC).", "Our DFT code, r²SCAN single point with band energies (9 atoms, 144 k-points, bands at 4 k-points): 5 s on 4 vCPUs (AMD EPYC).", "Our DFT code, r²SCAN DFPT Γ-point phonons, permittivity and Born charges with their ground state (9 atoms, 100 k-points, 100-point k-mesh for the density and further k-points of its own for the field's response): 9 s on 16 vCPUs (AMD EPYC).", "pydefect, finite-size charge corrections, 42 runs: 2 to 3 s each on 4 vCPUs, summing to 1.8 min.", "Its runs, timed or not, include those on the perfect crystal, and any on an element, but not those behind its hull of competing phases."]}}